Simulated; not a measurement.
{"formula": "Sr7ZrN6", "space_group": "Pbcn", "property": "spin–orbit splittings at the band edges", "method": {"name": "r²SCAN with spin–orbit coupling", "program": "dft", "known_error": "In our tests on 11 semiconductors with no atom heavier than tellurium, r²SCAN's split-off energies were typically 5% under the measured ones (in Carrier and Wei, arXiv:cond-mat/0403409), while its gaps are usually too narrow, and its spin splittings have had only one test against measurement (Sakano et al., arXiv:1205.3005)."}, "notes": ["The bands, and so the gap, were made self-consistent with spin–orbit coupling, with no atom moved.", "The crystal has an inversion, which with time reversal keeps every level twofold, so no band's spins are split.", "Coordinates of k are in the reciprocal axes of the conventional cell.", "The remaining notes are on the crystal's structure and ground state.", "The gap in r²SCAN is typically 20 to 30% too narrow, by our tests."], "structure": {"cell": {"a": 12.147, "b": 6.765, "c": 13.866}, "sites": [["Sr", "4c", 0, 0.0318, 0.25], ["Sr", "8d", 0.0399, 0.2252, 0.5111], ["Sr", "8d", 0.2178, 0.3895, 0.116], ["Sr", "8d", 0.2309, 0.3462, 0.87], ["Zr", "4c", 0, 0.5331, 0.25], ["N", "8d", 0.0829, 0.3461, 0.3434], ["N", "8d", 0.1208, 0.2791, 0.6913], ["N", "8d", 0.1603, 0.0999, 0.9955]], "relaxed_in": "r²SCAN", "starting_structure": "a calculated one from the Materials Project"}, "values": {"r²SCAN_gap_without_the_coupling_eV": 1.48, "r²SCAN_gap_with_the_coupling_eV": 1.47, "valence_top_at": "near k = (0, 0.12, 0)", "conduction_bottom_at": "Γ", "valence_spin_splitting_meV": 0, "valence_spin_splitting_coefficient_α_eV_Å": 0, "conduction_spin_splitting_meV": 0, "conduction_spin_splitting_coefficient_α_eV_Å": 0}, "ground_state": {"method": "r²SCAN", "program": "dft", "energy_above_hull_meV_per_atom": 28, "magnetic_order": "none"}, "notes_on_the_results": {"notes": ["Without the coupling, neither edge is a threefold level that lies clear of the other bands, so no split-off energy is given."]}, "run_times": {"this_property": ["r²SCAN+SOC single point with band energies (56 atoms, 8 k-points, with a search for the band edges over many further k-points): 67 s on 16 vCPUs (AMD EPYC)."]}}